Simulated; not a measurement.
{"formula": "RbAuI2Br", "space_group": "C2/m", "property": "relaxed structure and formation energy", "method": {"name": "r²SCAN+rVV10", "program": "our DFT code"}, "notes": ["The values with spin–orbit coupling rest on a further run, with no atom moved. All the others leave it out. In our tests on six compounds, our DFT code and VASP differed by 0.01 eV per atom on average in the coupling's effect on the formation energy.", "The hull is built from a list of measured and predicted phases of these elements, in the same method. Most of those were relaxed by a learned potential and then loosely by DFT, which in a few left the potential's cell as it was.", "In our tests the cohesive energies of 22 transition metals missed by 0.4 eV per atom on average, and a compound carries its elements' errors in proportion.", "A label such as Au1 counts that element's sites, in the structure's order.", "The formation energy is relative to bcc Rb, fcc Au, solid I₂ and solid Br₂.", "Our list of phases has no other structure of this formula, so none was compared."], "caution": "Some of these results are doubtful; see the notes after them.", "structure": {"cell": {"a": 13.279, "b": 7.899, "c": 8.397, "beta": 123.02}, "sites": [["Rb", "4i", 0.2438, 0, 0.7671], ["Au", "2a", 0, 0, 0], ["Au", "2d", 0, 0.5, 0.5], ["I", "8j", 0.0303, 0.2618, 0.3023], ["Br", "4i", 0.2188, 0, 0.158]], "relaxed_in": "r²SCAN+rVV10", "before_relaxation": {"source": "a calculated one, made by putting other elements into a structure from the Materials Project or the Crystallography Open Database and relaxing it with the learned potential PET-OMat", "space_group": "C2/m", "cell": {"a": 13.573, "b": 8.001, "c": 8.783, "beta": 118.12}, "sites": [["Rb", "4i", 0.2249, 0, 0.741], ["Au", "2a", 0, 0, 0], ["Au", "2d", 0, 0.5, 0.5], ["I", "8j", 0.0408, 0.2639, 0.3197], ["Br", "4i", 0.204, 0, 0.1244]]}}, "values": {"formation_energy_eV_per_atom": -0.825, "energy_above_hull_meV_per_atom": 0, "cohesive_energy_eV_per_atom": 2.63, "band_gap_eV": 0.42, "gap_is_direct": false, "least_direct_gap_eV": 0.46, "density_g_per_cm3": 5.54, "volume_Å3_per_atom": 36.93, "magnetic_order": "none", "formation_energy_with_spin_orbit_eV_per_atom": -0.812, "band_gap_with_spin_orbit_eV": 0.34, "least_direct_gap_with_spin_orbit_eV": 0.42, "dimensions_of_bonding": 3, "is_polar": false, "nearest_neighbours_Å": {"Au–Br": 2.45, "Au–I": 2.68, "Rb–Br": 3.48}, "neighbours": {"Rb": "3 Br (1 at 3.48 and 2 at 3.99 Å) and 8 I (2 at 3.84, 4 at 3.94 and 2 at 4.42 Å)", "Au1": "2 Br at 2.45 Å (180° apart) and 4 I at 3.13 Å", "Au2": "4 I at 2.68 Å and 2 Br at 3.24 Å [AuI₄ square]", "I": "2 Au at 2.68 and 3.13 Å (166° apart) and 4 Rb (1 at 3.84, 2 at 3.94 and 1 at 4.42 Å)", "Br": "2 Au at 2.45 and 3.24 Å and 3 Rb (1 at 3.48 and 2 at 3.99 Å)"}, "lowest_mixture_of_other_formulas": [{"formula": "RbAuI2Br2", "space_group": "P2_1/c", "share_of_atoms": 0.48, "formation_energy_eV_per_atom": -0.758, "structure_is_from": "our own calculations"}, {"formula": "RbAuI3", "space_group": "P2_1/c", "share_of_atoms": 0.4, "formation_energy_eV_per_atom": -0.756, "structure_is_by_analogy": true}, {"formula": "RbBr", "space_group": "Pm-3m", "share_of_atoms": 0.08, "formation_energy_eV_per_atom": -1.985, "structure_is_from": "the Materials Project"}, {"formula": "Au", "share_of_atoms": 0.04}], "energy_above_that_mixture_meV_per_atom": 0}, "notes_on_the_results": {"notes": ["DFT reaches this structure both by itself and after a learned potential has taken the relaxation's first steps. No distortion of lower symmetry was looked for, except any that an order of spins or orbitals brings, so the crystal may be unstable against one.", "With a gap as narrow as this crystal's, r²SCAN+rVV10 can put the wrong valley lowest, as it does in Ge.", "Through its 4 I and 2 Br, each Au shares corners with 6 Au (Au–Br/I–Au 159 to 166°). That count leaves out Rb.", "The RbAuI₃ in the mixture lies 3 meV per atom below a measured form, which is in space group C2/m (COD 2206809).", "The RbBr in the mixture lies 3 meV per atom below its usual form, which is in space group Fm-3m (COD 9009737).", "No moments survive from a start with parallel spins.", "The band gap is indirect, from a point near k = (0.5, 0, −0.43) to a point near k = (0, 0.5, 0). The least direct gap lies at a point near k = (0, 0.48, 0). Here k is in the reciprocal axes of the conventional cell.", "Spin–orbit coupling changes the gap by at most a third, and on average narrows the direct gaps by under a third of the least one, so the bands are taken not to be inverted by it.", "In r²SCAN+rVV10, a gap as narrow as this crystal's is often half the real one, or less."], "on_the_method": {"known_error": "On compounds with a large volume per atom in our tests, it missed measured formation enthalpies by 0.06 eV per atom and volumes by 1.7% on average. Its competing phases and elements may have used any of our builds. Put on one zero, their energies agreed within 0.13 meV per atom in nine of ten, but about one magnetic run in fifty ended in another state."}}, "run_times": {"relaxation_and_ground_state": ["The learned potential PET-MAD, first guess at the structure, which DFT may not use (10 atoms): 9 s on 4 vCPUs (Intel Xeon).", "Our DFT code, r²SCAN+rVV10 single point, 3 runs (10 atoms): from 19 s (36 k-points) to 26 s (3×3×3 k-mesh, spin-polarised) on 4 vCPUs (Intel Xeon), summing to 70 s.", "Our DFT code, r²SCAN+rVV10 single point, 2 runs (10 atoms, 128 k-points): 12 to 14 s each on 16 vCPUs (Intel Xeon).", "Our DFT code, r²SCAN+rVV10 relaxation, 4 runs (10 atoms): from 11 s (24 k-points, 6 steps) to 25 s (5×5×5 k-mesh, 6 steps) on 16 vCPUs (Intel Xeon), summing to 71 s.", "Our DFT code, r²SCAN+rVV10 single point with band energies, 3 runs (10 atoms, 4×4×4 k-mesh): from 12 s (bands at 17 k-points) to 40 s (bands at 118 k-points) on 16 vCPUs (Intel Xeon), summing to 82 s.", "Our DFT code, r²SCAN+rVV10+SOC single point with band energies, 2 runs (10 atoms, 36 k-points): 14 s (bands at 12 k-points) and 24 s (with a search for the band edges over many further k-points) on 16 vCPUs (Intel Xeon).", "Together these used 63 vCPU-minutes."]}}